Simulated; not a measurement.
{"material": "Ge₀.₉₆₈₇₅Sn₀.₀₃₁₂₅/In₀.₄₃₇₅Al₀.₅₆₂₅As₀.₃₇₅P₀.₆₂₅ on Ge(110)", "family": "junctions between semiconductors of different families", "design": {"substrate": "Ge", "face": "110", "first": "Ge0.96875Sn0.03125", "second": "In0.4375Al0.5625As0.375P0.625"}, "junction": "Ge₀.₉₆₈₇₅Sn₀.₀₃₁₂₅/In₀.₄₃₇₅Al₀.₅₆₂₅As₀.₃₇₅P₀.₆₂₅ on Ge(110)", "substrate": "Ge", "face": "110", "method": "VASP 6.6.1. Each layer is strained to the substrate's lattice and relaxed in r²SCAN+rVV10. Its band edges are HSE06's, plus the shift that spin–orbit coupling gives the valence edge in r²SCAN. A superlattice of the two, relaxed in r²SCAN, lines them up. An alloy's conduction edge is the centre of its lowest unfolded valley. In both layers, high levels have a lower weight in that centre, which falls to nothing between 1.2 and 1.6 eV above the mean energy of the lower half of the valley's weight. In both layers, the small cell gives only each valley's mean over its equivalent points, which is split as the same strain splits it in the parent crystals, by their HSE06 runs. A parent with no gap, or with no run under this sign of strain, takes a similar crystal's splitting. In group IV, X keeps the small cell's own splitting. An alloy's valence edge comes from the centre of its cell's three top levels, split again by the standard three-band formula, with its parents' calculated splitting under this strain and the cell's own strength of spin–orbit coupling.", "check_against_measurements": {"summary": "Against 14 measured junctions between families, the barrier for holes missed by 0.38 eV on average and by up to 0.75. Ten have germanium or its tin alloy as one side, six of them from one laboratory, and all ten steps came out too large in size. Only two join a III–V to a II–VI, and both came out about 0.2 eV too small. The other two, with silicon and copper chloride, came out 0.6 eV too small, and silicon-rich layers were left out of these rules after that was seen. Ten were measured on (001), where the offset depends on the interface's make-up, and all were calculated on (110). Barriers for electrons missed by 0.34 on average, their changes were no better than predicting none, and the gaps weren't scored.", "properties": {"barrier for holes": {"bar": "missed, with values 0.38 eV off on average against a bar of 0.34, though its error in a change is 0.17 where predicting no change has 0.49", "least_change_taken_as_resolved": "0.65 eV"}}, "failed": {"barrier for electrons": "an error in a change of 0.34 eV, against a bar of 0.17 and 0.33 for predicting no change"}}, "limits": "The atoms are at rest and the interfaces abrupt. Each layer is taken as coherent and uniform, whether or not it could be grown so. This method's gaps are mostly too small, by up to about 0.3 eV in cubic III–V compounds, 0.5 in cubic II–VI ones and 0.9 in ZnO, so it can close a narrow gap that is really open. Real interfaces between families mix and dope each other, which is left out. Against the centre of the top levels in cells of 256 atoms, in r²SCAN without spin–orbit coupling, an alloy's valence edge was mostly within 0.04 eV, but up to 0.12 too low in alloys of very unlike anions, whose highest, partly localised level lay up to 0.18 above it. The small cell also mixes the valleys, so the conduction edge can lie 0.3 eV or more above the cell's lowest level, and is then uncertain by about 0.1. The check against measurements was made without the lower weight of high levels or the parents' splitting of the valleys, so it doesn't test those steps.", "definition": "A barrier is the step in energy that a carrier meets in passing from the first layer into the second, as the mean of the superlattice's two interfaces. For electrons it is the second layer's conduction edge less the first's, and for holes the first layer's valence edge less the second's.", "barriers_eV": {"HSE06": {"electrons": 0.204, "holes": 1.097}, "HSE06 with spin–orbit coupling": {"electrons": 0.204, "holes": 1.149}}, "alignment_as_calculated": "of type I, with both carriers in the first layer, though its smaller barrier is near enough to zero for the method's error to change the type", "first_layer": {"material": "Ge0.96875Sn0.03125", "cell": "one special quasirandom structure of 32 atoms", "unstrained_a_by_Vegards_law_A": 5.678, "mean_strain_in_plane_percent": -0.49, "strain_along_growth_axis_percent": 0.32, "mean_tensile_stress_in_plane_GPa": -0.9, "mean_bond_lengths_A": {"Ge–Ge": 2.446, "Ge–Sn": 2.568}, "band_gap_eV": {"HSE06": 0.68, "HSE06 with spin–orbit coupling": 0.582}, "HSE06_valleys_above_conduction_edge_eV": {"L": [0.09, 0.09, 0.0, 0.0], "Γ": [0.05], "Δ": [0.32, 0.32, 0.27], "X": [0.48, 0.48, 0.39]}, "splitting_of_top_two_valence_bands_from_its_parents_under_this_strain_eV": 0.041, "small_cells_own_highest_level_above_the_valence_edge_eV": -0.001, "structure_before_relaxing": {"cell_A": [[7.99, 0.0, 0.0], [0.0, 11.3, 0.0], [0.0, 0.0, 8.054]], "symbols": ["Ge", "Ge", "Ge", "Ge", "Ge", "Ge", "Ge", "Ge", "Ge", "Ge", "Ge", "Ge", "Ge", "Ge", "Ge", "Ge", "Ge", "Ge", "Ge", "Ge", "Ge", "Ge", "Ge", "Ge", "Ge", "Ge", "Ge", "Ge", "Ge", "Sn", "Ge", "Ge"], "positions_A": [[0.0, 0.0, 1.007], [0.0, 1.412, 3.02], [1.998, 2.825, 3.02], [1.998, 4.238, 1.007], [0.0, 0.0, 5.034], [0.0, 1.412, 7.047], [1.998, 2.825, 7.047], [1.998, 4.238, 5.034], [0.0, 5.65, 1.007], [0.0, 7.062, 3.02], [1.998, 8.475, 3.02], [1.998, 9.888, 1.007], [0.0, 5.65, 5.034], [0.0, 7.062, 7.047], [1.998, 8.475, 7.047], [1.998, 9.888, 5.034], [3.995, 0.0, 1.007], [3.995, 1.412, 3.02], [5.993, 2.825, 3.02], [5.993, 4.238, 1.007], [3.995, 0.0, 5.034], [3.995, 1.412, 7.047], [5.993, 2.825, 7.047], [5.993, 4.238, 5.034], [3.995, 5.65, 1.007], [3.995, 7.062, 3.02], [5.993, 8.475, 3.02], [5.993, 9.888, 1.007], [3.995, 5.65, 5.034], [3.995, 7.062, 7.047], [5.993, 8.475, 7.047], [5.993, 9.888, 5.034]]}, "structure_after_relaxing": {"cell_A": [[7.99, 0.0, 0.0], [0.0, 11.3, 0.0], [0.0, 0.0, 8.055]], "symbols": ["Ge", "Ge", "Ge", "Ge", "Ge", "Ge", "Ge", "Ge", "Ge", "Ge", "Ge", "Ge", "Ge", "Ge", "Ge", "Ge", "Ge", "Ge", "Ge", "Ge", "Ge", "Ge", "Ge", "Ge", "Ge", "Ge", "Ge", "Ge", "Ge", "Sn", "Ge", "Ge"], "positions_A": [[0.0, 0.027, 1.023], [-0.0, 1.409, 3.021], [1.981, 2.804, 3.021], [1.981, 4.211, 1.023], [-0.0, 0.027, 5.018], [0.0, 1.411, 7.048], [1.998, 2.827, 7.048], [1.981, 4.211, 5.018], [-0.0, 5.656, 1.007], [0.0, 7.059, 3.021], [1.996, 8.475, 3.021], [1.982, 9.908, 1.022], [-0.0, 5.656, 5.034], [-0.0, 7.069, 7.048], [1.914, 8.555, 7.048], [1.982, 9.908, 5.019], [3.995, 0.004, 1.007], [3.995, 1.409, 3.021], [6.01, 2.804, 3.021], [6.009, 4.211, 1.023], [3.995, 0.004, 5.034], [3.995, 1.41, 7.048], [5.993, 2.827, 7.048], [6.009, 4.211, 5.018], [3.995, 5.575, 1.093], [3.995, 7.052, 3.021], [5.994, 8.475, 3.021], [6.009, 9.908, 1.022], [3.995, 5.575, 4.948], [3.995, 7.057, 7.048], [6.077, 8.555, 7.048], [6.009, 9.908, 5.019]]}}, "second_layer": {"material": "In0.4375Al0.5625As0.375P0.625", "cell": "one special quasirandom structure of 32 atoms", "unstrained_a_by_Vegards_law_A": 5.723, "mean_strain_in_plane_percent": -1.28, "strain_along_growth_axis_percent": 0.58, "mean_tensile_stress_in_plane_GPa": -1.8, "mean_bond_lengths_A": {"Al–As": 2.435, "Al–P": 2.376, "In–As": 2.593, "In–P": 2.527}, "band_gap_eV": {"HSE06": 1.981, "HSE06 with spin–orbit coupling": 1.936}, "HSE06_valleys_above_conduction_edge_eV": {"X": [0.1, 0.1, 0.0], "Δ": [0.21, 0.21, 0.12], "Γ": [0.38], "L": [0.7, 0.7, 0.49, 0.49]}, "splitting_of_top_two_valence_bands_from_its_parents_under_this_strain_eV": 0.08, "small_cells_own_highest_level_above_the_valence_edge_eV": 0.012, "structure_before_relaxing": {"cell_A": [[7.99, 0.0, 0.0], [0.0, 11.3, 0.0], [0.0, 0.0, 8.156]], "symbols": ["Al", "As", "Al", "P", "In", "P", "In", "P", "In", "As", "Al", "P", "In", "As", "Al", "As", "Al", "P", "Al", "P", "Al", "P", "In", "P", "Al", "As", "Al", "P", "In", "P", "In", "As"], "positions_A": [[0.0, 0.0, 1.02], [0.0, 1.412, 3.059], [1.998, 2.825, 3.059], [1.998, 4.238, 1.02], [0.0, 0.0, 5.098], [0.0, 1.412, 7.137], [1.998, 2.825, 7.137], [1.998, 4.238, 5.098], [0.0, 5.65, 1.02], [0.0, 7.062, 3.059], [1.998, 8.475, 3.059], [1.998, 9.888, 1.02], [0.0, 5.65, 5.098], [0.0, 7.062, 7.137], [1.998, 8.475, 7.137], [1.998, 9.888, 5.098], [3.995, 0.0, 1.02], [3.995, 1.412, 3.059], [5.993, 2.825, 3.059], [5.993, 4.238, 1.02], [3.995, 0.0, 5.098], [3.995, 1.412, 7.137], [5.993, 2.825, 7.137], [5.993, 4.238, 5.098], [3.995, 5.65, 1.02], [3.995, 7.062, 3.059], [5.993, 8.475, 3.059], [5.993, 9.888, 1.02], [3.995, 5.65, 5.098], [3.995, 7.062, 7.137], [5.993, 8.475, 7.137], [5.993, 9.888, 5.098]]}, "structure_after_relaxing": {"cell_A": [[7.99, 0.0, 0.0], [0.0, 11.3, 0.0], [0.0, 0.0, 8.14]], "symbols": ["Al", "As", "Al", "P", "In", "P", "In", "P", "In", "As", "Al", "P", "In", "As", "Al", "As", "Al", "P", "Al", "P", "Al", "P", "In", "P", "Al", "As", "Al", "P", "In", "P", "In", "As"], "positions_A": [[0.019, -0.031, 1.02], [0.008, 1.515, 2.92], [2.079, 2.811, 3.023], [2.122, 4.205, 1.123], [0.03, 0.033, 5.075], [0.001, 1.314, 7.244], [2.034, 2.777, 7.167], [2.017, 4.094, 4.996], [0.009, 5.587, 1.071], [-0.003, 7.264, 3.035], [2.033, 8.576, 2.979], [2.015, 9.932, 1.017], [0.009, 5.609, 5.026], [0.095, 7.112, 7.131], [2.076, 8.512, 7.209], [2.127, 9.806, 5.099], [3.981, 0.006, 1.056], [3.98, 1.391, 3.037], [5.905, 2.812, 3.021], [5.865, 4.223, 1.11], [3.976, 0.07, 5.05], [3.994, 1.202, 7.136], [5.955, 2.777, 7.162], [5.968, 4.115, 5.0], [3.98, 5.632, 1.015], [3.996, 7.144, 2.92], [5.957, 8.58, 2.973], [5.983, 10.023, 1.113], [3.979, 5.673, 5.08], [3.897, 7.009, 7.244], [5.919, 8.526, 7.201], [5.877, 9.902, 4.996]]}}, "superlattice_before_relaxing": {"cell_A": [[7.99, 0.0, 0.0], [0.0, 11.3, 0.0], [0.0, 0.0, 32.391]], "symbols": ["Ge", "Ge", "Ge", "Ge", "Ge", "Ge", "Ge", "Ge", "Ge", "Ge", "Ge", "Ge", "Ge", "Ge", "Ge", "Ge", "Ge", "Ge", "Ge", "Ge", "Ge", "Ge", "Ge", "Ge", "Ge", "Ge", "Ge", "Ge", "Ge", "Sn", "Ge", "Ge", "Ge", "Ge", "Ge", "Ge", "Ge", "Ge", "Ge", "Ge", "Ge", "Ge", "Ge", "Ge", "Ge", "Ge", "Ge", "Ge", "Ge", "Ge", "Ge", "Ge", "Ge", "Ge", "Ge", "Ge", "Ge", "Ge", "Ge", "Ge", "Ge", "Sn", "Ge", "Ge", "Al", "As", "Al", "P", "In", "P", "In", "P", "In", "As", "Al", "P", "In", "As", "Al", "As", "Al", "P", "Al", "P", "Al", "P", "In", "P", "Al", "As", "Al", "P", "In", "P", "In", "As", "Al", "As", "Al", "P", "In", "P", "In", "P", "In", "As", "Al", "P", "In", "As", "Al", "As", "Al", "P", "Al", "P", "Al", "P", "In", "P", "Al", "As", "Al", "P", "In", "P", "In", "As"], "positions_A": [[0.0, 0.027, 1.023], [0.0, 1.409, 3.021], [1.981, 2.804, 3.021], [1.981, 4.211, 1.023], [0.0, 0.027, 5.018], [0.0, 1.411, 7.048], [1.998, 2.827, 7.048], [1.981, 4.211, 5.018], [0.0, 5.656, 1.007], [0.0, 7.059, 3.021], [1.996, 8.475, 3.021], [1.982, 9.908, 1.022], [0.0, 5.656, 5.034], [0.0, 7.069, 7.048], [1.914, 8.555, 7.048], [1.982, 9.908, 5.019], [3.995, 0.004, 1.007], [3.995, 1.409, 3.021], [6.01, 2.804, 3.021], [6.009, 4.211, 1.023], [3.995, 0.004, 5.034], [3.995, 1.41, 7.048], [5.993, 2.827, 7.048], [6.009, 4.211, 5.018], [3.995, 5.575, 1.093], [3.995, 7.052, 3.021], [5.994, 8.475, 3.021], [6.009, 9.908, 1.022], [3.995, 5.575, 4.948], [3.995, 7.057, 7.048], [6.077, 8.555, 7.048], [6.009, 9.908, 5.019], [0.0, 0.027, 9.078], [0.0, 1.409, 11.076], [1.981, 2.804, 11.076], [1.981, 4.211, 9.078], [0.0, 0.027, 13.074], [0.0, 1.411, 15.104], [1.998, 2.827, 15.104], [1.981, 4.211, 13.074], [0.0, 5.656, 9.063], [0.0, 7.059, 11.076], [1.996, 8.475, 11.076], [1.982, 9.908, 9.078], [0.0, 5.656, 13.089], [0.0, 7.069, 15.104], [1.914, 8.555, 15.104], [1.982, 9.908, 13.074], [3.995, 0.004, 9.062], [3.995, 1.409, 11.076], [6.01, 2.804, 11.076], [6.009, 4.211, 9.078], [3.995, 0.004, 13.09], [3.995, 1.41, 15.104], [5.993, 2.827, 15.104], [6.009, 4.211, 13.074], [3.995, 5.575, 9.149], [3.995, 7.052, 11.076], [5.994, 8.475, 11.076], [6.009, 9.908, 9.078], [3.995, 5.575, 13.003], [3.995, 7.057, 15.104], [6.077, 8.555, 15.104], [6.009, 9.908, 13.074], [0.019, 11.269, 17.13], [0.008, 1.515, 19.031], [2.079, 2.811, 19.134], [2.122, 4.205, 17.234], [0.03, 0.033, 21.185], [0.001, 1.314, 23.354], [2.034, 2.777, 23.277], [2.017, 4.094, 21.106], [0.009, 5.587, 17.181], [7.988, 7.264, 19.145], [2.033, 8.576, 19.089], [2.015, 9.932, 17.127], [0.009, 5.609, 21.136], [0.095, 7.112, 23.241], [2.076, 8.512, 23.319], [2.127, 9.806, 21.209], [3.981, 0.006, 17.167], [3.98, 1.391, 19.147], [5.905, 2.812, 19.131], [5.865, 4.223, 17.221], [3.976, 0.07, 21.16], [3.994, 1.202, 23.247], [5.955, 2.777, 23.272], [5.968, 4.115, 21.11], [3.98, 5.632, 17.126], [3.996, 7.144, 19.031], [5.957, 8.58, 19.083], [5.983, 10.023, 17.223], [3.979, 5.673, 21.19], [3.897, 7.009, 23.355], [5.919, 8.526, 23.311], [5.877, 9.902, 21.106], [0.019, 11.269, 25.271], [0.008, 1.515, 27.171], [2.079, 2.811, 27.274], [2.122, 4.205, 25.374], [0.03, 0.033, 29.325], [0.001, 1.314, 31.495], [2.034, 2.777, 31.417], [2.017, 4.094, 29.246], [0.009, 5.587, 25.321], [7.988, 7.264, 27.285], [2.033, 8.576, 27.23], [2.015, 9.932, 25.268], [0.009, 5.609, 29.277], [0.095, 7.112, 31.382], [2.076, 8.512, 31.459], [2.127, 9.806, 29.35], [3.981, 0.006, 25.307], [3.98, 1.391, 27.288], [5.905, 2.812, 27.271], [5.865, 4.223, 25.361], [3.976, 0.07, 29.3], [3.994, 1.202, 31.387], [5.955, 2.777, 31.412], [5.968, 4.115, 29.251], [3.98, 5.632, 25.266], [3.996, 7.144, 27.171], [5.957, 8.58, 27.224], [5.983, 10.023, 25.364], [3.979, 5.673, 29.33], [3.897, 7.009, 31.495], [5.919, 8.526, 31.452], [5.877, 9.902, 29.247]]}, "superlattice_after_relaxing": {"cell_A": [[7.99, 0.0, 0.0], [0.0, 11.3, 0.0], [0.0, 0.0, 32.391]], "symbols": ["Ge", "Ge", "Ge", "Ge", "Ge", "Ge", "Ge", "Ge", "Ge", "Ge", "Ge", "Ge", "Ge", "Ge", "Ge", "Ge", "Ge", "Ge", "Ge", "Ge", "Ge", "Ge", "Ge", "Ge", "Ge", "Ge", "Ge", "Ge", "Ge", "Sn", "Ge", "Ge", "Ge", "Ge", "Ge", "Ge", "Ge", "Ge", "Ge", "Ge", "Ge", "Ge", "Ge", "Ge", "Ge", "Ge", "Ge", "Ge", "Ge", "Ge", "Ge", "Ge", "Ge", "Ge", "Ge", "Ge", "Ge", "Ge", "Ge", "Ge", "Ge", "Sn", "Ge", "Ge", "Al", "As", "Al", "P", "In", "P", "In", "P", "In", "As", "Al", "P", "In", "As", "Al", "As", "Al", "P", "Al", "P", "Al", "P", "In", "P", "Al", "As", "Al", "P", "In", "P", "In", "As", "Al", "As", "Al", "P", "In", "P", "In", "P", "In", "As", "Al", "P", "In", "As", "Al", "As", "Al", "P", "Al", "P", "Al", "P", "In", "P", "Al", "As", "Al", "P", "In", "P", "In", "As"], "positions_A": [[0.029, 0.028, 1.057], [0.009, 1.543, 2.987], [1.99, 2.949, 3.075], [2.012, 4.335, 1.084], [-0.002, 0.186, 5.021], [0.001, 1.553, 7.063], [2.002, 2.963, 7.102], [1.979, 4.341, 5.073], [0.014, 5.722, 1.129], [0.004, 7.214, 3.069], [1.995, 8.632, 3.066], [2.011, 9.894, 0.968], [-0.002, 5.786, 5.059], [-0.0, 7.206, 7.063], [1.915, 8.693, 7.078], [1.976, 10.061, 5.055], [3.973, 0.053, 1.033], [3.988, 1.55, 3.004], [6.002, 2.947, 3.033], [5.977, 4.366, 1.048], [3.997, 0.144, 5.034], [3.995, 1.543, 7.06], [5.99, 2.962, 7.093], [6.013, 4.327, 5.051], [3.978, 5.766, 1.065], [3.992, 7.226, 3.018], [5.997, 8.624, 3.108], [5.988, 9.991, 1.097], [3.999, 5.694, 4.918], [3.997, 7.185, 7.028], [6.076, 8.693, 7.1], [6.014, 10.057, 5.086], [0.001, 0.159, 9.089], [0.001, 1.54, 11.087], [1.978, 2.945, 11.134], [1.983, 4.347, 9.128], [0.001, 0.164, 13.085], [0.0, 1.444, 15.166], [2.014, 2.85, 15.113], [1.984, 4.353, 13.142], [0.001, 5.788, 9.064], [0.0, 7.184, 11.064], [1.994, 8.601, 11.12], [1.984, 10.039, 9.118], [0.001, 5.807, 13.079], [-0.0, 7.21, 15.077], [1.953, 8.65, 15.141], [1.987, 10.045, 13.121], [3.995, 0.142, 9.082], [3.995, 1.552, 11.095], [6.013, 2.945, 11.133], [6.009, 4.347, 9.123], [3.995, 0.139, 13.095], [3.993, 1.418, 15.174], [5.975, 2.848, 15.121], [6.006, 4.353, 13.147], [3.995, 5.715, 9.146], [3.996, 7.183, 11.079], [5.996, 8.601, 11.12], [6.007, 10.043, 9.128], [3.994, 5.729, 13.019], [3.997, 7.08, 15.207], [6.038, 8.65, 15.115], [6.004, 10.048, 13.109], [-0.001, 11.231, 17.125], [0.001, 1.376, 19.079], [2.065, 2.667, 19.092], [2.07, 4.047, 17.157], [0.03, -0.131, 21.197], [-0.001, 1.185, 23.339], [2.031, 2.65, 23.223], [2.018, 3.976, 21.051], [-0.003, 5.535, 17.053], [7.989, 7.123, 19.102], [2.029, 8.437, 19.061], [1.991, 9.907, 17.164], [0.01, 5.489, 21.111], [0.095, 6.977, 23.229], [2.073, 8.377, 23.297], [2.135, 9.659, 21.185], [3.994, -0.052, 17.181], [3.985, 1.269, 19.183], [5.919, 2.667, 19.123], [5.919, 4.037, 17.175], [3.976, -0.069, 21.165], [3.996, 1.075, 23.233], [5.958, 2.651, 23.227], [5.964, 4.006, 21.074], [3.997, 5.401, 17.195], [3.993, 6.991, 19.037], [5.96, 8.434, 19.003], [5.997, 9.906, 17.125], [3.974, 5.557, 21.208], [3.894, 6.886, 23.36], [5.92, 8.392, 23.26], [5.87, 9.755, 21.038], [0.017, 11.139, 25.252], [0.008, 1.377, 27.152], [2.077, 2.674, 27.212], [2.119, 4.074, 25.322], [0.027, -0.09, 29.322], [0.0, 1.262, 31.464], [2.023, 2.763, 31.402], [2.016, 3.963, 29.167], [0.007, 5.466, 25.325], [7.988, 7.139, 27.304], [2.033, 8.451, 27.184], [2.012, 9.804, 25.229], [0.007, 5.459, 29.288], [0.082, 6.964, 31.428], [2.063, 8.389, 31.379], [2.124, 9.689, 29.29], [3.981, -0.129, 25.284], [3.979, 1.256, 27.258], [5.905, 2.672, 27.21], [5.867, 4.093, 25.315], [3.978, -0.049, 29.285], [3.996, 1.182, 31.337], [5.968, 2.763, 31.389], [5.969, 3.983, 29.165], [3.98, 5.498, 25.255], [3.997, 7.02, 27.15], [5.958, 8.457, 27.18], [5.983, 9.889, 25.313], [3.98, 5.523, 29.292], [3.909, 6.93, 31.422], [5.931, 8.446, 31.419], [5.878, 9.783, 29.195]]}, "run_times": ["r²SCAN+rVV10 relaxation of a strained layer in VASP, 2 runs (32 atoms): 1,540 to 2,296 s each on 16 vCPUs (AMD EPYC).", "r²SCAN and HSE06 levels of a strained layer in VASP, 2 runs (32 atoms): 926 to 4,243 s each on 16 vCPUs (AMD EPYC).", "r²SCAN levels of a strained layer, without and with spin–orbit coupling, in VASP, 2 runs (32 atoms): 450 to 1,280 s each on 16 vCPUs (AMD EPYC).", "r²SCAN relaxation of the superlattice in VASP (128 atoms): 2,110 s on 60 vCPUs (AMD EPYC)."]}